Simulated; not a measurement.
{"formula": "Y4ZrIn5", "space_group": "P4/mmm", "property": "electric field gradients and quadrupole couplings", "method": {"name": "r²SCAN", "program": "dft", "known_error": "In our tests on 74 crystals, none a known magnet or with a U, 83 quadrupole couplings lay typically 10% from the measured ones, but small ones can be far off, and in four salts with nearly degenerate d orbitals Fe's Mössbauer splittings were mostly 1.6 to 3 times too large."}, "notes": ["The gradients are for atoms at rest. Vzz is the tensor's principal value of largest size. A coupling is the size of eQVzz/h, for the isotope's tabulated quadrupole moment Q (Stone, IAEA, INDC(NDS)-0833, 2021). A site's number counts its element's sites in the structure's order.", "Spin–orbit coupling is left out, which can move the gradients at and beside In. In our tests it moved some heavy elements' by next to nothing, and Bi's in Bi₂Se₃ by over half.", "The gradients are those of the magnetic state, whose order, uneven filling of the orbitals or slight distortion can give a site a gradient or an asymmetry that the structure's symmetry forbids. Where it makes a site's atoms differ, the largest is given. An NQR line leaves out the hyperfine field of that order, which would split it."], "caution": "Some of these results are doubtful; see the notes after them.", "structure": {"cell": {"a": 3.383, "c": 22.101}, "sites": [["Y", "2g", 0, 0, 0.1944], ["Y", "2g", 0, 0, 0.3981], ["Zr", "1a", 0, 0, 0], ["In", "1d", 0.5, 0.5, 0.5], ["In", "2h", 0.5, 0.5, 0.0926], ["In", "2h", 0.5, 0.5, 0.2965]], "relaxed_in": "r²SCAN", "starting_structure": "a calculated one from the Alexandria database"}, "values": {"sites": {"Y1": {"Vzz_1e21_V_per_m2": 0.18, "asymmetry": 0.0}, "Y2": {"Vzz_1e21_V_per_m2": null}, "Zr": {"Vzz_1e21_V_per_m2": 4.44, "asymmetry": 0.0, "isotope": "91Zr", "quadrupole_coupling_size_MHz": 18.9, "highest_NQR_line_MHz": 5.67}, "In1": {"Vzz_1e21_V_per_m2": -14.3, "asymmetry": 0.0, "Vzz_axis": "along c", "isotope": "115In", "quadrupole_coupling_size_MHz": 266, "highest_NQR_line_MHz": 44.4}, "In2": {"Vzz_1e21_V_per_m2": -13.1, "asymmetry": 0.0, "Vzz_axis": "along c", "isotope": "115In", "quadrupole_coupling_size_MHz": 245, "highest_NQR_line_MHz": 40.9}, "In3": {"Vzz_1e21_V_per_m2": -14.0, "asymmetry": 0.0, "Vzz_axis": "along c", "isotope": "115In", "quadrupole_coupling_size_MHz": 261, "highest_NQR_line_MHz": 43.5}}}, "ground_state": {"method": "r²SCAN", "program": "dft", "energy_above_hull_meV_per_atom": 30, "magnetic_order": "antiferromagnetic", "kind_of_order_is_decided_in_this_method": false}, "notes_on_the_results": {"notes": ["In 10²¹ V/m², Vzz comes out as +0.17 (asymmetry 0.00) at Y2. That isn't given as a value, since it changes much with the k-points.", "By Löwdin's projections, In1's p orbital along the axis of Vzz holds 0.94 electrons, and the two across it 0.71 each on average; In2's p orbital along the axis of Vzz holds 0.92 electrons, and the two across it 0.72 each on average; In3's p orbital along the axis of Vzz holds 0.94 electrons, and the two across it 0.71 each on average. These counts move charge from anions to cations, so they compare only between sites with like neighbours, and to about 0.03 electron. In our tests such counts followed large changes of a gradient, but not always those of about 10%.", "At Y1 and Zr, a coarser mesh of k-points may change the gradient by up to a quarter, or by 0.04 × 10²¹ V/m² where it is small.", "The remaining notes are on the crystal's structure and ground state.", "The magnetic order is undecided, since the lowest states are too close to rank with confidence. DFT often gives a metal weak moments that the real one lacks, so this one's may not be real."]}, "run_times": {"this_property": ["r²SCAN single point with electric field gradients, 2 runs (10 atoms, spin-polarised): 95 s (676 k-points) and 2.7 min (1,734 k-points) on 16 vCPUs (Intel Xeon).", "r²SCAN single point (10 atoms, 484 k-points, spin-polarised): 78 s on 16 vCPUs (Intel Xeon).", "Together these used 90 vCPU-minutes."]}}